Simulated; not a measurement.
{"formula": "Ba2PdPaS5", "space_group": "Cmc2_1", "property": "electric field gradients and quadrupole couplings", "method": {"name": "r²SCAN+rVV10", "program": "dft", "known_error": "In our tests on 74 crystals, 83 quadrupole couplings of various elements lay typically 10% from the measured ones, and within 25% four times in five, though small ones can be far off."}, "notes": ["The gradients are for atoms at rest. Vzz is the tensor's principal value of largest size. A coupling is the size of eQVzz/h, for the isotope's tabulated quadrupole moment Q (Stone, IAEA, INDC(NDS)-0833, 2021). A site's number counts its element's sites in the structure's order.", "Spin–orbit coupling is left out, which can move the gradients at and beside Pa. In our tests it moved some heavy elements' by next to nothing, and Bi's in Bi₂Se₃ by over half.", "The remaining notes are on the crystal's structure and ground state.", "Few compounds of Pa have been made, so a missing competing phase is likelier than usual.", "r²SCAN puts the filled 5f levels of protactinium too high and the empty ones too low, which can close a gap."], "caution": "Some of these results are doubtful; see the notes after them.", "values": {"sites": {"Ba1": {"Vzz_1e21_V_per_m2": 7.51, "asymmetry": 0.91, "isotope": "137Ba", "quadrupole_coupling_size_MHz": 42.9, "highest_NQR_line_MHz": 24.2}, "Ba2": {"Vzz_1e21_V_per_m2": -8.13, "asymmetry": 0.71, "isotope": "137Ba", "quadrupole_coupling_size_MHz": 46.4, "highest_NQR_line_MHz": 25.1}, "Pd": {"Vzz_1e21_V_per_m2": null}, "Pa": {"Vzz_1e21_V_per_m2": null}, "S1": {"Vzz_1e21_V_per_m2": -8.96, "asymmetry": 0.67, "Vzz_axis": "towards a neighbouring Pa", "isotope": "33S", "quadrupole_coupling_size_MHz": 15.0, "highest_NQR_line_MHz": 8.07}, "S2": {"Vzz_1e21_V_per_m2": 2.52, "asymmetry": 0.26, "Vzz_axis": "towards a neighbouring Pd", "isotope": "33S", "quadrupole_coupling_size_MHz": 4.23, "highest_NQR_line_MHz": 2.14}, "S3": {"Vzz_1e21_V_per_m2": -2.15, "asymmetry": 0.07, "Vzz_axis": "along b", "isotope": "33S", "quadrupole_coupling_size_MHz": 3.6, "highest_NQR_line_MHz": 1.8}, "S4": {"Vzz_1e21_V_per_m2": 1.15, "asymmetry": 0.26, "Vzz_axis": "along c", "isotope": "33S", "quadrupole_coupling_size_MHz": 1.93, "highest_NQR_line_MHz": 0.975}, "S5": {"Vzz_1e21_V_per_m2": 7.64, "asymmetry": 0.34, "Vzz_axis": "towards a neighbouring Pd", "isotope": "33S", "quadrupole_coupling_size_MHz": 12.8, "highest_NQR_line_MHz": 6.54}}}, "structure": {"cell": {"a": 4.053, "b": 17.578, "c": 12.863}, "sites": [["Ba", "4a", 0, 0.117, 0], ["Ba", "4a", 0, 0.1179, 0.3547], ["Pd", "4a", 0, 0.4438, 0.0953], ["Pa", "4a", 0, 0.1876, 0.6798], ["S", "4a", 0, 0.0381, 0.6895], ["S", "4a", 0, 0.3033, 0.0391], ["S", "4a", 0, 0.3034, 0.3201], ["S", "4a", 0, 0.336, 0.6779], ["S", "4a", 0, 0.5005, 0.9262]], "relaxed_in": "r²SCAN+rVV10", "starting_structure": "a calculated one from the Alexandria database"}, "ground_state": {"method": "r²SCAN+rVV10", "program": "dft", "energy_above_hull_meV_per_atom": 72, "magnetic_order": "none"}, "notes_on_the_results": {"notes": ["In 10²¹ V/m², Vzz comes out as −6.98 (asymmetry 0.93) at Pd. That isn't given as a value, since it's what is left of large parts that cancel, on which our codes have disagreed.", "In 10²¹ V/m², Vzz comes out as +29.3 (asymmetry 0.57) at Pa. That isn't given as a value, since the f shell may be partly filled, and this calculation can't be relied on for which of its orbitals are filled.", "By Löwdin's projections, S1's p orbital along the axis of Vzz holds 1.55 electrons, and the two across it 1.43 each on average; S2's p orbital along the axis of Vzz holds 1.52 electrons, and the two across it 1.51 each on average; S5's p orbital along the axis of Vzz holds 1.50 electrons, and the two across it 1.60 each on average. These counts move charge from anions to cations, so they compare only between sites with like neighbours, and to about 0.03 electron. In our tests an imbalance of under 0.2 electron followed the gradient poorly.", "At Ba1 and Ba2, a coarser mesh of k-points may change the gradient by up to a quarter, or by 0.04 × 10²¹ V/m² where it is small.", "Where the asymmetry is near 1, Vzz's sign and axis say little."]}, "run_times": {"this_property": ["r²SCAN+rVV10 single point with electric field gradients, 2 runs (18 atoms): 53 s (192 k-points) and 1.8 min (432 k-points) on 16 vCPUs (Intel Xeon).", "r²SCAN+rVV10 single point (18 atoms, 192 k-points): 76 s on 16 vCPUs (Intel Xeon).", "Together these used 63 vCPU-minutes."]}}